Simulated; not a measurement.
{"conductor": "ZrSi2 (C49)", "space_group": "Cmcm (63)", "shape": "a free-standing wire along [100]", "atoms_in_the_bare_cut's_repeat": "Zr2Si4", "nominal_diameter_nm_at_r²SCAN's_lattice": 0.59, "series": ["The wires of ZrSi2 (C49) along [100]"], "about": "The ballistic conductance counts the channels that are open along the current, with the atoms at rest. It's the most that this perfect periodic structure could pass, with ideal contacts, and isn't a resistivity: a real line conducts far less once it's longer than a mean free path, and roughness can scatter its surface's states most.", "method": "Plane-wave PAW DFT in VASP, in r²SCAN, PBEsol, RPBE and PBEsol+SOC, at 450 eV, with the datasets Si and Zr_sv, about 11 Å of vacuum and no dipole correction. The structure is r²SCAN's, and in PBEsol and RPBE it's scaled evenly to that method's own bulk volume, without being relaxed again. PBEsol+SOC adds spin–orbit coupling to PBEsol's converged potential from a run with no spin, without further self-consistency. The self-consistent run, which gives the work function, has a Gaussian smearing of 0.06 eV, and k-points that span 60 Å or more. In its fixed potential we took the bands and their slopes at 78 k-points in r²SCAN, on a mesh that is 6 times as fine near the Fermi level. Our own script then continued each level linearly across its cell of that mesh, found the chemical potential at 300 K, and averaged the number of open channels over the electrons' energies. The bulk's values are calculated likewise, along the same direction. The nominal diameter and cross-section are those of a cylinder that holds the conductor's atoms at the bulk's mean volume for an atom. The excess energy is at 0 K, over as much of the bulk crystal as its atoms make. 1 fΩ m² is 10⁻¹⁵ Ω m², and one quantum is 77.5 µS.", "structure_found_by": "Of the round cuts of about this diameter through the crystal, we took the one that breaks the fewest bonds for its girth and keeps near the formula, by a count of bonds and not by DFT. It keeps r²SCAN's bulk lattice along its axis, in the shortest repeat. PBEsol relaxed all its atoms, both as cut and from a shaken start with no symmetry. The shaken one ended no lower, to within 4 meV, so r²SCAN then relaxed the other. Longer repeats and other packings weren't searched, so it needn't be the lowest form, and a real wire might reconstruct or break up. r²SCAN's relaxation has 0.1 eV of smearing, and k-points that span 80 Å or more. With those it also tried a start with parallel moments and one with mixed signs. The cell is 0.044 eV lower with moments, so it was relaxed again with them, and the other methods start from those. Each method's final run also started from larger moments, whose state is taken, with no further relaxation, if it's over 3 meV lower. r²SCAN was also searched again with its final run's settings, from parallel and mixed moments, and the lowest settled state is taken if it's over 3 meV lower, in that method alone and with no further relaxation. Another magnetic order may be lower still.", "tests": "Our sums gave free electrons' exact conductance within 1% in one, two and three dimensions, but they can miscount at a node or a small gap, usually upwards, unless the mesh there is very fine. Several metals' bulk conductances are within about 1% of those that a second code, our DFT code, gave by another method, and CoSi's and CuAl2's within 3%. A finer mesh moved most tested bulks' by at most about 1%. In six wires, of Cu, Ru, Mo, NiAl, CoSi and NbAs, a cutoff of 600 eV, 5 Å more vacuum or denser k-points in the self-consistent run moved r²SCAN's conductance by at most 1.3%, its excess energy by 0.2% and its work function by 0.09 eV (2%). Two other settings matter more. ", "lab_check": "The conductance hasn't been checked against measurements. The work functions missed our check, on 24 clean faces of ten elements, in films of 1.5 nm or more, against Derry, Kern and Worth's recommended values (as arXiv:1902.07811 quotes them). On average r²SCAN's were 0.28 eV (5.9%) off, PBEsol's 0.20 eV (4.2%) and RPBE's 0.41 eV (8.7%), mostly too low, where our mark was 5%. Their changes between faces were 38 to 43% off, against a mark of 35%, though about 89% had the right sign.", "doubts": ["Some of these results are doubtful; see the notes after them."], "results": {"r²SCAN": {"ballistic_conductance_along": {"[100]": {"in_quanta_of_2e2_over_h": 1.56, "per_area_of_the_cross_section_per_fOhm_m2": 0.443, "the_bulk's_per_fOhm_m2": 0.332, "over_the_bulk's": 1.33, "quanta_with_the_chemical_potential_shifted_by_eV": {"-0.2": 4.08, "-0.1": 1.93, "+0.1": 2.11, "+0.2": 1.09}, "percent_in_the_up_spin": 35, "conductivity_over_the_bulk's_if_all_states_had_one_lifetime": 1.09}}, "density_of_states_at_the_chemical_potential_per_eV_and_atom_of_the_conductor": 0.262, "the_bulk's_density_of_states": 0.206, "work_function_eV": 3.8, "excess_energy_eV_per_atom": 1.49, "excess_energy_per_nominal_surface_J_m2": 2.1, "moments_in_the_atoms'_spheres_muB": {"least": -0.04, "most": 0.15, "sum": 0.32}}, "PBEsol": {"lengths_scaled_by": 0.9918, "ballistic_conductance_along": {"[100]": {"in_quanta_of_2e2_over_h": 3.28, "per_area_of_the_cross_section_per_fOhm_m2": 0.948, "the_bulk's_per_fOhm_m2": 0.34, "over_the_bulk's": 2.79, "quanta_with_the_chemical_potential_shifted_by_eV": {"-0.2": 5.21, "-0.1": 4.54, "+0.1": 2.48, "+0.2": 2.05}, "percent_in_the_up_spin": 43, "conductivity_over_the_bulk's_if_all_states_had_one_lifetime": 1.63}}, "density_of_states_at_the_chemical_potential_per_eV_and_atom_of_the_conductor": 0.878, "the_bulk's_density_of_states": 0.217, "work_function_eV": 3.84, "excess_energy_eV_per_atom": 1.555, "excess_energy_per_nominal_surface_J_m2": 2.23, "moments_in_the_atoms'_spheres_muB": {"least": 0.01, "most": 0.09, "sum": 0.26}}, "RPBE": {"lengths_scaled_by": 1.0066, "ballistic_conductance_along": {"[100]": {"in_quanta_of_2e2_over_h": 2.95, "per_area_of_the_cross_section_per_fOhm_m2": 0.828, "the_bulk's_per_fOhm_m2": 0.341, "over_the_bulk's": 2.43, "quanta_with_the_chemical_potential_shifted_by_eV": {"-0.2": 4.89, "-0.1": 4.12, "+0.1": 2.67, "+0.2": 2.13}, "percent_in_the_up_spin": 42, "conductivity_over_the_bulk's_if_all_states_had_one_lifetime": 1.59}}, "density_of_states_at_the_chemical_potential_per_eV_and_atom_of_the_conductor": 0.75, "the_bulk's_density_of_states": 0.232, "work_function_eV": 3.7, "excess_energy_eV_per_atom": 1.306, "excess_energy_per_nominal_surface_J_m2": 1.82, "moments_in_the_atoms'_spheres_muB": {"least": 0.0, "most": 0.1, "sum": 0.3}}, "PBEsol+SOC": {"lengths_scaled_by": 0.9918, "ballistic_conductance_along": {"[100]": {"in_quanta_of_2e2_over_h": 3.74, "per_area_of_the_cross_section_per_fOhm_m2": 1.08, "the_bulk's_per_fOhm_m2": 0.34, "over_the_bulk's": 3.19, "quanta_with_the_chemical_potential_shifted_by_eV": {"-0.2": 4.98, "-0.1": 4.82, "+0.1": 3.0, "+0.2": 2.14}, "conductivity_over_the_bulk's_if_all_states_had_one_lifetime": 1.44}}, "density_of_states_at_the_chemical_potential_per_eV_and_atom_of_the_conductor": 1.45, "the_bulk's_density_of_states": 0.218}}, "agreement_on_the_conductance_per_area": {"[100]": {"range_across_methods_as_percent_of_their_mean": 77, "it_is": "above the bulk's in every method"}}, "inside_the_wire": {"about": "In r²SCAN. The shares of the conductance along [100] weigh each state by its projections on the atoms' spheres, which favour d orbitals.", "a_bond_joins_atoms_of_the_ideal_cut_within_A": 3.27, "percent_of_the_bulk's_bonds_lost": 46, "mean_change_in_a_bond's_length_percent": -5.4, "widest_distance_across_between_nuclei_A": 3.9, "percent_of_atoms_that_lost_a_bond": 100, "percent_of_the_conductance_on_those": 100}, "structure_in_r²SCAN": {"repeat_A": [[3.689, 0.0, 0.0]], "currents'_directions": {"[100]": [1.0, 0.0, 0.0]}, "atoms_A": [["Si", 0.0, 3.86, 7.845], ["Zr", 0.0, 2.132, 5.798], ["Si", 1.844, 2.184, 7.655], ["Si", 1.844, 3.845, 5.243], ["Zr", 0.0, 5.563, 5.794], ["Si", 1.844, 5.516, 7.676]], "their_moments_muB": [0.13, 0.02, -0.04, 0.01, 0.14, 0.05]}, "notes_on_the_results": {"doubts": ["It has moments in r²SCAN, unlike the bulk in these runs. r²SCAN tends to overestimate a metal's moments, so they may be too large or spurious.", "PBEsol's state has some spin, which PBEsol+SOC leaves out, so their difference needn't have the size, or even the sign, of spin–orbit coupling's own effect."]}, "run_times": ["r²SCAN relaxation of a bulk crystal, in VASP, 2 runs (6 atoms): 143 to 250 s each on 16 vCPUs (AMD EPYC, Intel Xeon).", "r²SCAN bands of a bulk crystal, in VASP (6 atoms): 4,991 s on 32 vCPUs (AMD EPYC).", "PBEsol relaxation of a bulk crystal, in VASP, 2 runs (6 atoms): 55 to 274 s each on 16 vCPUs (AMD EPYC, Intel Xeon).", "PBEsol bands of a bulk crystal, in VASP (6 atoms): 1,603 s on 32 vCPUs (Intel Xeon).", "RPBE relaxation of a bulk crystal, in VASP, 2 runs (6 atoms): 57 to 218 s each on 16 vCPUs (AMD EPYC, Intel Xeon).", "RPBE bands of a bulk crystal, in VASP (6 atoms): 1,637 s on 32 vCPUs (AMD EPYC).", "PBEsol bands with spin–orbit coupling of a bulk crystal, in VASP (6 atoms): 8,973 s on 32 vCPUs (Intel Xeon).", "PBEsol relaxation of a wire, in VASP, 2 runs (6 atoms): 68 to 77 s each on 16 vCPUs (AMD EPYC).", "r²SCAN relaxation of a wire, in VASP, 2 runs (6 atoms): 233 to 267 s each on 16 vCPUs (AMD EPYC, Intel Xeon).", "r²SCAN single point of a wire, in VASP, 5 runs (6 atoms): 146 to 657 s each on 16 vCPUs (AMD EPYC, Intel Xeon).", "r²SCAN bands of a wire, in VASP (6 atoms): 651 s on 16 vCPUs (AMD EPYC).", "r²SCAN single point of a bulk crystal, in VASP (6 atoms): 413 s on 16 vCPUs (AMD EPYC).", "PBEsol bands of a wire, in VASP (6 atoms): 204 s on 16 vCPUs (AMD EPYC).", "PBEsol single point of a wire, in VASP (6 atoms): 60 s on 16 vCPUs (AMD EPYC).", "PBEsol single point of a bulk crystal, in VASP (6 atoms): 188 s on 16 vCPUs (AMD EPYC).", "RPBE bands of a wire, in VASP (6 atoms): 255 s on 16 vCPUs (AMD EPYC).", "RPBE single point of a wire, in VASP (6 atoms): 90 s on 16 vCPUs (AMD EPYC).", "RPBE single point of a bulk crystal, in VASP (6 atoms): 163 s on 16 vCPUs (AMD EPYC).", "PBEsol bands with spin–orbit coupling of a wire, in VASP (6 atoms): 971 s on 16 vCPUs (AMD EPYC)."]}